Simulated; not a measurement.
{"formula": "Ta3B2", "space_group": "P4/mbm", "property": "orbital make-up of the electronic states", "method": {"name": "r²SCAN, with Löwdin's projections of the states", "program": "our DFT code", "known_error": "In our tests on 61 crystals, our DFT code and VASP agreed within 0.05 eV on a centre and 1 point on a share nine times in ten, but another choice of orbitals often changes a share by 10 to 60% of itself, and typically moves a centre by 0.1 eV, or by 0.3 for an early metal's d and 0.7 for a metal's p."}, "notes": ["Our DFT code projects the states on free atoms' orbitals, made orthogonal by Löwdin's method, and our own script averages over energy, so counts and shares are approximate.", "A shell's centre is the mean energy of the middle 80% of its filled states, over all its element's atoms, and its marks are the means around their 10% and 90% points. Its count includes its share of the bonds, so a formally empty shell has one too.", "Energies are from the Fermi level, and states are counted down to −17 eV. A shell may have gaps between its marks, so its centre is a mean and needn't be a level. Weight in a distant band can pull a mark far out, and the centre too.", "Densities of states are of both spins, and are converged to about 5%, except beside narrow peaks and in dips. Those at the Fermi level are averaged over about 0.1 eV, so beside a steep edge they take in its tail.", "The rest of the states lies in shells that aren't named, such as most elements' outer s, or in no orbital, as between the atoms. Most metals' empty p shells aren't projected on, so their neighbours' counts and shares take in part of that weight.", "These states are calculated without spin–orbit coupling, which would split Ta 5d."], "values": {"filled_shells": {"Ta 5d": {"electrons_per_atom": 3.9, "centre_eV": -2.66, "lower_mark_eV": -6.4, "upper_mark_eV": -0.8}, "B 2p": {"electrons_per_atom": 2.6, "centre_eV": -3.7, "lower_mark_eV": -7.2, "upper_mark_eV": -1.6}}, "states_at_the_fermi_level_per_eV_per_atom": 0.24, "mean_states_per_eV_per_atom_in_ranges_from_the_fermi_level": {"−1.5 to 0 eV": 0.53, "−0.3 to 0 eV": 0.27, "0 to 0.3 eV": 0.21, "0 to 1.5 eV": 0.24}, "shares_at_the_fermi_level_percent": {"Ta 5d": 78, "B 2p": 13, "the rest": 9}, "states_at_the_fermi_level_per_eV_per_atom_of_its_element": {"Ta 5d": 0.31, "B 2p": 0.079}}, "structure": {"cell": {"a": 6.183, "c": 3.289}, "sites": [["Ta", "2a", 0, 0, 0], ["Ta", "4h", 0.177, 0.677, 0.5], ["B", "4g", 0.3915, 0.8915, 0]], "relaxed_in": "r²SCAN", "starting_structure": "a calculated one from the Materials Project"}, "ground_state": {"method": "r²SCAN", "program": "our DFT code", "energy_above_hull_meV_per_atom": 0, "magnetic_order": "none"}, "notes_on_the_results": {"notes": ["Within 1.5 eV of the Fermi level the density of states, per eV and atom and averaged over about 0.1 eV, is highest (0.80) at −1.35 eV. Within 1.5 eV of the Fermi level it is lowest (0.17) at +0.90 eV."]}, "run_times": {"this_property": ["Our DFT code, r²SCAN single point with density of states (10 atoms, 396 k-points, 2,420-point k-mesh for the density of states): 7 s on 16 vCPUs (AMD EPYC)."]}}